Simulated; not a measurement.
{"formula": "SrAuIn3", "space_group": "I4mm", "property": "electron–phonon coupling and superconductivity", "method": {"name": "Harmonic phonons and their coupling to the electrons by linear response in PBEsol, with spin–orbit coupling, and then the isotropic Eliashberg equations, with an assumed μ* of 0.13, the conventional value (arXiv:cond-mat/9604124), which we take at the phonons' root mean square energy", "program": "dft", "known_error": "In our tests on 11 heavy superconductors it gave 0.4 to 3.4 times the measured transition temperatures, and typically 0.8 times."}, "notes": ["The mesh of phonons stands for a supercell 11 Å wide. The electrons' smearing of 0.4 eV, with which the phonons were calculated, can hide a weak charge-density wave. For the sums over the Fermi surface, the phonons and their coupling were interpolated onto a much denser mesh.", "A transition temperature of zero means that none was found down to 0.1 K.", "Our own script gets the gap at 0 K, which is Δ and not 2Δ, from the isotropic transition by Mitrović's fit, the coherence length from that gap, and the penetration depth from λ and the plasma energy, as means over directions for a crystal without defects.", "It's in PBEsol since we don't run r²SCAN's linear response with spin–orbit coupling."], "caution": "Some of these results are doubtful; see the notes after them.", "structure": {"cell": {"a": 4.619, "c": 12.396}, "sites": [["Sr", "2a", 0, 0, 0], ["Au", "2a", 0, 0, 0.3964], ["In", "2a", 0, 0, 0.6135], ["In", "4b", 0, 0.5, 0.2652]], "relaxed_in": "r²SCAN", "starting_structure": "a calculated one from the Materials Project"}, "values": {"electron_phonon_coupling_lambda": 0.43, "lambda_by_the_element_that_moves": {"Sr": 0.07, "Au": 0.11, "In": 0.25}, "three_lowest_branches_share_of_lambda_percent": 40, "most_strongly_coupled_share_of_the_zone_that_gives_half_of_lambda_percent": 42, "superconducting_temperature_K": 0.25, "superconducting_temperature_at_other_mu_star_K": {"0.10": 0.51, "0.16": 0}, "superconducting_temperature_anisotropic_K": 0.25, "superconducting_temperature_by_mcmillans_formula_K": 0.3, "superconducting_temperature_by_allen_and_dynes_formula_K": 0.3, "superconducting_gap_meV": 0.037, "london_penetration_depth_nm": 43, "coherence_length_nm": 3400, "sommerfeld_coefficient_with_phonon_enhancement_mJ_per_K2_per_mol_of_formula_units": 6.7, "states_of_both_spins_at_fermi_level_per_eV_per_atom": 0.4, "plasma_energy_eV": 5.5, "root_mean_square_fermi_speed_1e6_m_per_s": 0.86, "coupling_weighted_logarithmic_mean_phonon_energy_meV": 7.9, "coupling_weighted_root_mean_square_phonon_energy_meV": 10, "lambda_times_mean_square_phonon_energy_meV2": 46, "phonon_energy_below_which_half_of_lambda_lies_meV": 8.3, "highest_phonon_energy_meV": 22}, "ground_state": {"method": "r²SCAN", "program": "dft", "energy_above_hull_meV_per_atom": 0, "magnetic_order": "none"}, "notes_on_the_results": {"notes": ["The values aren't for the structure given, but for the one to which it relaxes again in PBEsol without spin–orbit coupling, where its volume is 2.5% smaller.", "The anisotropic transition temperature is from equations that let the gap vary over the Fermi surface, and follow the density of states away from the Fermi level. At a quarter of that temperature, the middle 90% of the states at the Fermi level have gaps of 0.034 to 0.043 meV, a spread of 23% of their mean. With a transition under 1 K, that spread is unsure, and isn't among the values.", "With an eighth of the points on the mesh for the Fermi surface, λ comes out within 1%, and the transition within 0.1 K. The full mesh's density of states is within 3% of the converged one. The phonons' own mesh wasn't refined. The phonons were calculated directly at none of the wavevectors that would double the primitive cell, so an instability there could be missed."]}, "run_times": {"this_property": ["PBEsol single point, 2 runs (5 atoms): 5 s (75 k-points) and 11 s (800 k-points) on 4 vCPUs (Intel Xeon).", "PBEsol relaxation, 2 runs (5 atoms): 17 s (256 k-points, 6 steps) and 34 s (800 k-points, 8 steps) on 4 vCPUs (Intel Xeon).", "PBEsol+SOC DFPT electron–phonon coupling with its ground state, Boltzmann resistivity and Eliashberg equations (5 atoms, 243 k-points, 9-point q-mesh, 4,608-point fine k- and q-mesh): 55 min on 60 vCPUs (Intel Xeon).", "Together these used 55 vCPU-hours."]}}